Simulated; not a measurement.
{"formula": "Bi2CdRhO6", "space_group": "R3", "property": "band gap", "method": {"name": "HSE06, without phonons or spin–orbit coupling", "program": "dft", "known_error": "In our one test on a magnet of a 4d or 5d metal HSE06's gap was about 2 eV wider than the measured one, and in 44 magnetic insulators of 3d metals it missed by 0.7 eV on average."}, "notes": ["The least direct gap is taken within one spin.", "Spin–orbit coupling, which is left out, may narrow or close this gap.", "In our tests on 266 insulators with bismuth, it took 0.45 eV off the gap in the median, and up to 1.7.", "HSE06's band edges were sought on its k-mesh, at points where the ground state's bands lie at or near their edges, and where its own levels pointed to a narrower gap. So a place that symmetry doesn't fix is usually taken from those bands, and is only rough.", "HSE06 with spin–orbit coupling isn't set up here for magnets.", "An atomic sphere holds only a third to three quarters of a 4d or 5d ion's spin.", "Coordinates of k are in the reciprocal axes of the conventional cell.", "The remaining notes are on the crystal's structure and ground state.", "Without a U, r²SCAN can turn an insulating oxide or halide with moments into a metal.", "The magnetic orders were compared without spin–orbit coupling, which is strong on Rh, and can change which is lowest.", "r²SCAN can give a metal moments that are too large, or that the real one lacks, and can choose the wrong order."], "caution": "Some of these results are doubtful; see the notes after them.", "structure": {"cell": {"a": 5.763, "c": 14.294}, "sites": [["Bi", "3a", 0, 0, 0], ["Bi", "3a", 0, 0, 0.4903], ["Cd", "3a", 0, 0, 0.2235], ["Rh", "3a", 0, 0, 0.7043], ["O", "9b", 0.069, 0.3384, 0.774], ["O", "9b", 0.085, 0.6976, 0.2815]], "relaxed_in": "r²SCAN", "starting_structure": "a calculated one from the Alexandria database"}, "values": {"band_gap_eV": 0.11, "gap_type": "indirect", "valence_top_at": "near k = (0.35, 0.22, 0.78)", "conduction_bottom_at": "Γ", "least_direct_gap_eV": 0.21, "least_direct_gap_at": "near k = (0.37, 0.23, 0.55)", "band_gap_with_spin_orbit_eV": null, "sizes_of_the_largest_moments_within_atomic_spheres_μB": {"Rh": 0.29, "O": 0.1}}, "ground_state": {"method": "r²SCAN", "program": "dft", "energy_above_hull_meV_per_atom": 67, "band_gap_eV": 0.0, "band_gap_with_spin_orbit_eV": 0.0, "magnetic_order": "ferromagnetic"}, "notes_on_the_results": {"notes": ["Both edges belong to the minority spin.", "HSE06 can hold up moments and open a false gap in a compound of a 4d or 5d metal that is really a metal, as many ruthenates and molybdates are.", "The remaining notes are on the crystal's structure and ground state.", "The Rh ions lie on a symmetry axis and, by a rough count from the net moment, may have their d level partly filled, and no run started from a Jahn–Teller distortion that alternates from ion to ion. So r²SCAN could have missed a gap that needs such a distortion, or an order of the orbitals or charges.", "Spin–orbit coupling takes the ground state's density of states at the Fermi level from 0.17 to 0.22 per eV per atom."]}, "run_times": {"this_property": ["HSE06 single point with band energies, 4 runs (10 atoms, 5×5×5 k-mesh, spin-polarised): from 1.7 min (bands at 14 k-points) to 2.8 min (bands at 15 k-points) on 16 vCPUs (Intel Xeon), summing to 8.8 min.", "PBEsol+U single point (10 atoms, 16 k-points, spin-polarised): 7 s on 4 vCPUs (Intel Xeon).", "HSE06 single point (10 atoms, 5×5×5 k-mesh, spin-polarised): 79 s on 16 vCPUs (Intel Xeon).", "Together these used 2.7 vCPU-hours."]}}